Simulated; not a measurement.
{"formula": "SrZrO3", "space_group": "Pnma", "property": "point defect", "of": {"defect": "Zr on Sr's site"}, "method": {"name": "HSE06 supercell at one k-point, with the atoms relaxed from where r²SCAN left them after a search in PBEsol, and corrected for its size, with r²SCAN's changes of energy in a larger supercell of 200 atoms", "program": "VASP 6.6.1, with our DFT code for the band gap and the permittivities, and pydefect 0.10.1 for the correction", "known_error": "This sort of defect wasn't checked systematically, but donors' levels deeper than 0.1 eV were 0.3 eV from measured ones on average, and anion vacancies' 0.5 eV; those tests had no larger supercell and no relaxation in the hybrid."}, "notes": ["Charges from +2 to 0 were calculated, in a supercell of 80 atoms whose images lie 11.6 Å apart. There, at one mean-value k-point, away from Γ, VASP relaxed 16 defect structures with PBEsol, and then, with r²SCAN, the best at each charge that the defect held. A relaxation stops, often at its first step in the second functional, once it is predicted to gain under 4 meV more in the first or 8 meV in the second, and that gain is counted. One that runs out of steps may have up to 50 meV left. The size correction (after Kumagai and Oba) uses a static permittivity of 33 to 38 by axis.", "Each charge's spin was chosen at a k-point that splits degenerate levels, and in PBEsol unless another came close there, so a higher one may be the true one. Only the nearest neighbours are listed, so longer bonds may be left out.", "The remaining notes are on the crystal's structure and ground state.", "The gap in r²SCAN is typically 20 to 30% too narrow, by our tests."], "caution": "Some of these results are doubtful; see the notes after them.", "structure": {"cell": {"a": 5.839, "b": 8.209, "c": 5.794}, "sites": [["Sr", "4c", 0.0303, 0.25, 0.4933], ["Zr", "4a", 0, 0, 0], ["O", "4c", 0.4814, 0.25, 0.5744], ["O", "8d", 0.2147, 0.5393, 0.7145]], "relaxed_in": "r²SCAN", "starting_structure": "a measured one from the Crystallography Open Database"}, "values": {"host_band_gap_eV": 5.31, "stable_charges": null, "transition_levels": [{"charges": "+2/0", "above_valence_band_eV": null, "below_conduction_band_eV": null}]}, "ground_state": {"method": "r²SCAN", "program": "our DFT code", "energy_above_hull_meV_per_atom": 0, "magnetic_order": "none"}, "notes_on_the_results": {"notes": ["VASP then relaxed the perfect cell and four of the defect's structures in HSE06, on the same lattice. The perfect cell's atoms moved by up to 0.01 Å, which gained 0.02 eV, and the defect's structures were given the same moves beforehand. The valence-band top is the perfect cell's highest level, moved by r²SCAN's step from its k-point to the true top, and the gap of 5.3 eV is HSE06's by our DFT code.", "With r²SCAN, VASP also relaxed the states that are stable or nearly so in a larger supercell, of 200 atoms whose images lie 15.4 Å apart, and corrected them likewise. That changed their energies by −0.16 eV at +2, −0.06 eV at +1 and +0.04 eV at 0. HSE06 wasn't run in that cell, and its energies at those charges are given the same changes.", "As the Fermi level rises through the gap, the defect's charge seems to go from +2 to 0. (+2/0) isn't settled: at a charge of +1, the study in r²SCAN, with self-interaction taken out, traps its electron, and the hybrid binds it less than that study does, and by under 0.6 eV if at all, starting from a structure from that study. Whatever that state's energy, the charges +2 and 0 cross 5.02 eV above the valence-band top and 0.29 eV below the conduction-band bottom. The charge of 0 may not be stable at all, since the state at a charge of +1 may lie lower. No negative state was found to be stable in the gap.", "Counting from the valence-band top, the study from r²SCAN's energies, in the same gap, has (+2/+1) at 4.74 eV; (+1/0) not settled. That study's energy at a charge of +1 isn't plain r²SCAN's, whose self-interaction tends to spread a carrier. The trapped electron's energy is taken from its orbital, as calculated in the same structure without that carrier.", "At a charge of +2, it has 8 O at 2.15 to 3.04 Å, where Sr had 8 O at 2.53 to 2.91 Å, and lies 0.3 Å off the site. At a charge of 0, it has 6 O at 2.22 to 2.47 Å, where Sr had 8 O at 2.53 to 2.91 Å (of which 3 O are now 3.57 to 3.67 Å away), and lies 1.0 Å off the site.", "The defect's own relaxation in HSE06 gained 0.02 eV at +2 and 0.02 eV at 0. With self-interaction taken out, the study in r²SCAN traps an electron 0.57 eV from the conduction-band bottom, at a charge of +1. Methods can differ by half an eV or more on such a carrier, even on one structure.", "Where Zr has a partly filled d or f shell, its levels are less sure, since its starting structures and spins come from semilocal functionals, and a hybrid too can misplace such a shell. No run was made at a negative charge, since the search stops where PBEsol shows no level of the defect's own for more electrons, so such a state isn't ruled out.", "These further numbers aren't settled. A state at a charge of +1 isn't counted, since a carrier is bound less than in r²SCAN with its self-interaction taken out. If it is counted, then by HSE06's own states, at +2, +1 and 0, the metastable (+2/+1) lies 0.23 eV below the conduction-band bottom.", "HSE06 often makes so wide a gap too narrow, by a few tenths of an eV or, in the widest, by over 2 eV, so levels may lie further from one edge or both than is given, and one just inside the true gap may be missed."]}, "run_times": {"this_property": ["Our DFT code, r²SCAN single point (20 atoms, 36 k-points): 6 s on 4 vCPUs (Intel Xeon 6975P-C).", "Our DFT code, HSE06 single point with band energies (20 atoms, 24 k-points, bands at 7 k-points): 3.4 min on 16 vCPUs (Intel Xeon).", "Our DFT code, r²SCAN single point with band energies (20 atoms, 64 k-points, bands at 4 k-points): 8 s on 4 vCPUs (AMD EPYC 9R45).", "Our DFT code, r²SCAN DFPT Γ-point phonons, permittivity and Born charges with their ground state (20 atoms, 36 k-points, further k-points of its own for the field's response): 36 s on 16 vCPUs (Intel Xeon).", "pydefect, finite-size charge corrections, 22 runs: 2 to 4 s each on 4 vCPUs, summing to 52 s.", "Its runs, timed or not, include those on the perfect crystal, and the semilocal search for the defect's structures."]}}